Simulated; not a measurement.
{"property": "core-level binding energies and their shifts (XPS)", "surface": "Ru(0001), with a quarter layer of O in hcp hollows (2×2)", "species": "What this step leaves on the surface.", "step": "Dissociative adsorption, on Ru(0001), with a quarter layer of O in hcp hollows (2×2): RuCp₂ dissociates at its bond to Cp", "equation": "RuCp₂ → Ru(C₅H₅)* + C₅H₅*", "notation": "A star marks what is bound to the surface. Cp is cyclopentadienyl.", "molecules": ["RuCp₂, bis(cyclopentadienyl)ruthenium"], "structure_from": "r²SCAN+rVV10 in our DFT code relaxed it, after a search with a learned potential. In that functional the step's energy is -2.25 eV, where a negative one is downhill. That doesn't show that the step occurs, and the product may have lower forms.", "series": ["Core levels after a step on several surfaces: RuCp₂ dissociates at its bond to Cp, changing the surface", "Core levels after a step on Ru(0001), with a quarter layer of O in hcp hollows (2×2): RuL₂ dissociates at its bond to L, changing the ligand L"], "slab": "The slab was cut from the bulk crystal, with 4 atomic layers. The lowest 2 are held at the bulk's places. Here its cell has 65 Ru, 4 O, 10 C and 10 H in all, on 1.01 nm², which makes 0.99 of the added species per nm².", "definition": "A binding energy is the energy that takes one electron out of that atom's core shell, with the other electrons relaxed and the nuclei held, as in the main line of an X-ray photoelectron spectrum (XPS). It counts from the Fermi level. For a shift from a gas, the clean face's work function is added. A shift is this line less the other, so that a positive one is a higher binding energy. Its initial-state part is the change in the depth of the shell's Kohn–Sham level without a hole, and its final-state part is the rest, which is negative where the hole is better screened. Satellites, multiplets and vibrations are left out.", "method": "Plane-wave PAW DFT in VASP 6.6.1, in r²SCAN, RPBE and PBEsol, all on that one structure, with a cutoff of 450 eV, real-space projectors, Gaussian smearing of 0.15 eV, a shifted 3×3 mesh, and the Coulomb kernel cut off across the vacuum. The PAW files are Ru, O, C and H. Each energy is the difference of two self-consistent total energies, with and without the hole (ΔSCF). The hole is spherical and has no spin, and the rest of the core is frozen. The runs have no spin. The electron goes to the Fermi level. Our own classical correction, for a charge and its mirror image with the calculated dipole, takes out the repulsion of the hole's periodic images. Charges are Bader's, from critic2, and count the hole's own. They're only a rough guide to a shift, since a hole makes its atom's basin swell, and the border between two atoms of one element moves easily. So a species' gain of Bader electrons overstates what the hole draws from the slab, most of all where its atom is bonded to the surface. A bond here is a distance within about 0.4 Å of the sum of two covalent radii.", "scale": "The calculation gives only differences, so each functional is made to match one measured line of each element, which no shift depends on: Ru 3d5/2 at 280 eV from the Fermi level in ruthenium (as given by the X-Ray Data Booklet); C 1s at 290.84 eV in CH4 gas (as given by Wang and Chong, 2025); O 1s at 539.9 eV in H2O gas (as given by Ozaki et al., 2016).", "known_errors": "Our lab check was on faces of metals, clean and with atoms or small molecules. r²SCAN missed 19 measured shifts of the substrate's own top atoms by 0.07 eV on average, or 20% of their mean size (RPBE by 0.06 eV and PBEsol by 0.06 eV), and by 0.1 at most, and had the right sign in 15 of the 15 of 0.2 eV or more. It missed 34 binding energies by 0.20 eV on average, or 0.05% (RPBE by 0.26 eV and PBEsol by 0.27 eV), and by 0.7 at most. In a change of those from one species or surface to another it missed by 0.29 eV, or 23% of the changes' mean size. That met our own marks. It had no case like this one, with such a species on this sort of substrate, so these values' errors may be larger. A transition metal's own line in a compound is less sure: r²SCAN missed 6 measured shifts of Ti, Cr, Fe and Co between gases by 0.45 eV on average, or 18% (HSE06 by 0.30 eV). On the molecules by which we chose the PAW files, r²SCAN's shifts differed on average from those of all-electron PySCF, whose whole core relaxes, by 0.34 eV for Ru (5%; 3 molecules; 0.07 eV in the final-state part alone), 0.05 eV for C (1%; 10 molecules; 0.03 eV in the final-state part alone) and 0.03 eV for O (2%; 8 molecules; 0.05 eV in the final-state part alone). In tests on Al, Cu or Ru, a line moved by 0.02 eV on average and 0.07 at most with the holes twice as far apart, at the same coverage (6 holes, in PBEsol); by 0.01 eV on average and 0.02 at most with a finer k-mesh (6 holes, in PBEsol); by 0.04 eV on average and 0.14 at most with a cutoff of 600 eV and exact projectors (6 holes, in r²SCAN). At the top of a tall species the holes' distance moved one by 0.11 eV. No thicker slab of a metal was tested. No shift of a surface species from a free molecule was checked against measurements, and such a one also has the error of the face's vacuum level. The lines are for this coverage, and include the field of the species in the other cells. In three PBEsol tests outside metals, a quarter of the coverage moved a line by 0.14 to 0.37 eV, or 14 to 27% of the species' change to the vacuum level. A line also depends on its structure: bonds 0.02 Å shorter moved one molecule's Hf 4f by 0.22 eV.", "substrate": {"about": "Its own lines are of a hole in a supercell of 96 atoms of the bulk crystal, at the slab's calculated lattice. The scales' crystals have lattices of their own, so even a pure metal's line can differ a little from the one that sets its scale.", "binding_energy_eV": {"Ru 3d5/2": {"r²SCAN": 279.99, "RPBE": 280.0, "PBEsol": 279.99}}, "clean_face's_work_function_eV": {"r²SCAN": 5.21, "RPBE": 5.02, "PBEsol": 5.3}, "work_function_with_the_species_in_r²SCAN_eV": 3.92}, "lines": [{"line": "Ru 3d5/2", "atom": "Ru1", "which_is": "Ru in C5H5Ru, bonded to 5 C, and to O and Ru of the surface", "atoms_like_it_with_itself": 1, "bond_lengths_ang": {"C": [2.15, 2.17, 2.17, 2.2, 2.22], "surface O": [1.98], "surface Ru": [2.64]}, "height_over_the_clean_face's_outermost_heavy_atom_ang": 1.1, "binding_energy_eV": {"r²SCAN": 279.73, "RPBE": 279.69, "PBEsol": 279.68}, "shifts": [{"from": "the substrate's own line", "eV": {"r²SCAN": -0.27, "RPBE": -0.3, "PBEsol": -0.31}, "initial-state_part_in_r²SCAN_eV": -0.62, "final-state_part_in_r²SCAN_eV": 0.35}, {"from": "free RuCp2's Ru bonded to 10 C", "eV": {"r²SCAN": -0.83, "RPBE": -0.94, "PBEsol": -0.73}, "initial-state_part_in_r²SCAN_eV": 2.06, "final-state_part_in_r²SCAN_eV": -2.89}], "in_r²SCAN": {"bader_charge_without_and_with_the_hole_e": [0.55, 0.25], "species'_gain_of_bader_electrons_with_the_hole": 1.12, "correction_for_the_hole's_images_already_included_eV": 0.0}}, {"line": "C 1s", "atom": "C2", "which_is": "C in C5H5, bonded to H and 2 C, and to Ru of the surface", "atoms_like_it_with_itself": 3, "bond_lengths_ang": {"H": [1.08], "C": [1.43, 1.47], "surface Ru": [2.24]}, "height_over_the_clean_face's_outermost_heavy_atom_ang": 1.0, "binding_energy_eV": {"r²SCAN": 283.98, "RPBE": 284.01, "PBEsol": 284.09}, "shifts": [{"from": "free RuCp2's C bonded to H, 2 C and Ru", "eV": {"r²SCAN": -0.89, "RPBE": -0.99, "PBEsol": -0.82}, "initial-state_part_in_r²SCAN_eV": 1.59, "final-state_part_in_r²SCAN_eV": -2.48}], "in_r²SCAN": {"bader_charge_without_and_with_the_hole_e": [-0.12, -1.21], "species'_gain_of_bader_electrons_with_the_hole": 0.85, "range_of_the_like_atoms'_initial-state_shifts_from_this_one_eV": [-0.18, 0.02], "correction_for_the_hole's_images_already_included_eV": 0.0}}, {"line": "C 1s", "atom": "C3", "which_is": "C in C5H5, bonded to H and 2 C, and to Ru of the surface", "atoms_like_it_with_itself": 2, "bond_lengths_ang": {"H": [1.08], "C": [1.42, 1.46], "surface Ru": [2.4]}, "height_over_the_clean_face's_outermost_heavy_atom_ang": 1.0, "binding_energy_eV": {"r²SCAN": 284.31, "RPBE": 284.32, "PBEsol": 284.42}, "shifts": [{"from": "free RuCp2's C bonded to H, 2 C and Ru", "eV": {"r²SCAN": -0.56, "RPBE": -0.68, "PBEsol": -0.5}, "initial-state_part_in_r²SCAN_eV": 1.99, "final-state_part_in_r²SCAN_eV": -2.55}], "in_r²SCAN": {"bader_charge_without_and_with_the_hole_e": [-0.16, -1.21], "species'_gain_of_bader_electrons_with_the_hole": 0.83, "correction_for_the_hole's_images_already_included_eV": 0.0}}, {"line": "C 1s", "atom": "C4", "which_is": "C in C5H5Ru, bonded to H, 2 C and Ru", "atoms_like_it_with_itself": 5, "bond_lengths_ang": {"H": [1.08], "C": [1.43, 1.43], "Ru": [2.17]}, "height_over_the_clean_face's_outermost_heavy_atom_ang": 3.2, "binding_energy_eV": {"r²SCAN": 284.53, "RPBE": 284.53, "PBEsol": 284.6}, "shifts": [{"from": "free RuCp2's C bonded to H, 2 C and Ru", "eV": {"r²SCAN": -0.34, "RPBE": -0.47, "PBEsol": -0.31}, "initial-state_part_in_r²SCAN_eV": 1.79, "final-state_part_in_r²SCAN_eV": -2.13}], "in_r²SCAN": {"bader_charge_without_and_with_the_hole_e": [-0.13, -1.23], "species'_gain_of_bader_electrons_with_the_hole": 0.89, "range_of_the_like_atoms'_initial-state_shifts_from_this_one_eV": [-0.18, 0.06], "correction_for_the_hole's_images_already_included_eV": -0.04}}, {"line": "Ru 3d5/2", "atom": "Ru5", "which_is": "surface Ru bonded to 9 Ru, and to 2 C of the species", "atoms_like_it_with_itself": 2, "bond_lengths_ang": {"Ru": "2.60 to 2.77", "species C": [2.26, 2.4]}, "height_over_the_clean_face's_outermost_heavy_atom_ang": -1.1, "binding_energy_eV": {"r²SCAN": 279.8, "RPBE": 279.82, "PBEsol": 279.82}, "shifts": [{"from": "the substrate's own line", "eV": {"r²SCAN": -0.2, "RPBE": -0.18, "PBEsol": -0.17}, "initial-state_part_in_r²SCAN_eV": -0.21, "final-state_part_in_r²SCAN_eV": 0.01}], "in_r²SCAN": {"bader_charge_without_and_with_the_hole_e": [0.09, -0.21], "correction_for_the_hole's_images_already_included_eV": 0.0}}, {"line": "O 1s", "atom": "O6", "which_is": "surface O bonded to 3 Ru, and to Ru of the species", "atoms_like_it_with_itself": 1, "bond_lengths_ang": {"Ru": [2.04, 2.06, 2.07], "species Ru": [1.98]}, "height_over_the_clean_face's_outermost_heavy_atom_ang": 0.2, "binding_energy_eV": {"r²SCAN": 530.89, "RPBE": 530.99, "PBEsol": 531.26}, "in_r²SCAN": {"bader_charge_without_and_with_the_hole_e": [-0.9, -0.67], "correction_for_the_hole's_images_already_included_eV": 0.0}}, {"line": "Ru 3d5/2", "atom": "Ru7", "which_is": "surface Ru bonded to 9 Ru, and to C of the species", "atoms_like_it_with_itself": 1, "bond_lengths_ang": {"Ru": "2.56 to 2.73", "species C": [2.17]}, "height_over_the_clean_face's_outermost_heavy_atom_ang": -1.2, "binding_energy_eV": {"r²SCAN": 279.65, "RPBE": 279.68, "PBEsol": 279.69}, "shifts": [{"from": "the substrate's own line", "eV": {"r²SCAN": -0.35, "RPBE": -0.31, "PBEsol": -0.3}, "initial-state_part_in_r²SCAN_eV": -0.32, "final-state_part_in_r²SCAN_eV": -0.03}], "in_r²SCAN": {"bader_charge_without_and_with_the_hole_e": [0.13, -0.19], "correction_for_the_hole's_images_already_included_eV": 0.0}}, {"line": "Ru 3d5/2", "atom": "Ru8", "which_is": "surface Ru bonded to O and 9 Ru, and to Ru of the species", "atoms_like_it_with_itself": 1, "bond_lengths_ang": {"O": [2.01], "Ru": "2.59 to 2.82", "species Ru": [2.64]}, "height_over_the_clean_face's_outermost_heavy_atom_ang": -1.1, "binding_energy_eV": {"r²SCAN": 280.09, "RPBE": 280.09, "PBEsol": 280.1}, "shifts": [{"from": "the substrate's own line", "eV": {"r²SCAN": 0.1, "RPBE": 0.1, "PBEsol": 0.11}, "initial-state_part_in_r²SCAN_eV": 0.17, "final-state_part_in_r²SCAN_eV": -0.07}], "in_r²SCAN": {"bader_charge_without_and_with_the_hole_e": [0.19, -0.13], "correction_for_the_hole's_images_already_included_eV": 0.0}}], "agreement_of_the_functionals": {"shifts_whose_sign_they_agree_on": 7, "shifts_whose_sign_they_disagree_on": 0, "other_shifts_within_0.1_eV_of_zero_in_one_or_more": 1, "their_mean_span": "0.11 eV, or 24% of the shifts' mean size"}, "clean_face's_top_atoms'_binding_energies_in_r²SCAN_eV": ["O bonded to 3 Ru, 0.0 Å deep: 530.12", "Ru bonded to O and 9 Ru, 1.1 Å deep: 280.10", "Ru bonded to 9 Ru, 1.2 Å deep: 279.49", "Ru bonded to 12 Ru, 3.2 Å deep: 280.20"], "structure": {"about": "In Å, with z along the outward normal. The atoms with lines are numbered, and the rest of the species and the slab's nearest atoms follow.", "cell_ang": [[10.788, 0.0, 0.0], [-5.394, 9.343, 0.0], [0.0, 0.0, 22.0]], "atoms": ["Ru1 0.00 0.00 0.00", "C2 3.55 1.37 -0.13", "C3 3.69 3.70 -0.16", "C4 0.57 0.37 2.06", "Ru5 2.64 3.29 -2.28", "O6 -0.01 1.73 -0.96", "Ru7 5.30 3.24 -2.37", "Ru8 -0.08 -1.38 -2.25", "C 1.07 -0.91 1.69", "C -0.04 -1.74 1.37", "C -1.23 -0.97 1.50", "C -0.86 0.34 1.94", "H 2.11 -1.22 1.67", "H 0.02 -2.76 1.02", "H -2.23 -1.32 1.31", "H -1.53 1.16 2.13", "H 1.17 1.22 2.37", "C 5.06 3.18 -0.21", "C 4.93 1.74 -0.16", "C 2.77 2.62 -0.13", "H 5.90 3.70 0.22", "H 5.74 1.08 0.14", "H 3.17 0.45 0.30", "H 1.76 2.69 0.25", "H 3.45 4.71 0.15", "O -0.07 -3.07 -1.16", "Ru 1.27 0.88 -2.30", "Ru -1.41 0.86 -2.20", "Ru -0.05 3.26 -2.35", "Ru 3.98 0.90 -2.27", "Ru 6.68 4.04 -4.37", "Ru 3.96 4.04 -4.41", "Ru 5.33 1.66 -4.41", "Ru -1.39 -0.63 -4.34", "Ru 6.63 0.85 -2.29", "Ru 3.89 5.57 -2.31", "Ru 1.28 4.04 -4.38", "Ru 1.25 -0.65 -4.37", "O 7.94 1.77 -1.09", "Ru 1.32 5.56 -2.30", "Ru 2.63 1.68 -4.39", "Ru 2.60 -1.37 -2.35", "Ru -2.77 -1.41 -2.36", "Ru 8.01 3.35 -2.28", "Ru -0.08 -2.99 -4.44", "Ru 6.76 5.54 -2.29", "Ru 5.33 -1.35 -2.29", "Ru -0.08 1.69 -4.43"]}, "run_times": ["the ground state of a slab in VASP, in PBEsol and then RPBE and then r²SCAN (89 atoms): 3,274 s on 16 vCPUs (AMD EPYC).", "a core hole of a slab in VASP, in PBEsol and then RPBE and then r²SCAN, 8 runs (89 atoms): 1,042 to 3,903 s each on 16 vCPUs (AMD EPYC, Intel Xeon)."]}